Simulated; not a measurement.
{"film": "amorphous In–Ga–Zn oxide (In:Ga:Zn = 3:1:1)", "defect": "an oxygen vacancy", "method": "Plane-wave PAW DFT in VASP 6.6.1, with the potentials In_d, Ga_d_GW, Zn, O and H, at 450 eV, in a periodic amorphous cell of about 72 metal atoms, made self-consistent at the one k-point (¼, ¼, ¼). Each run begins with a rough one in PBEsol, which in a charged cell gives a BRMIX warning, as it starts from neutral atoms. Every run is a single point at a structure that r²SCAN relaxed in our DFT code, in a cell that a learned potential had quenched. A defect's structure is a minimum from a search about one site. It needn't be the lowest there, nor its charge the stable one. The cell has one defect for about 100 O, and a uniform background cancels any charge. Its O are matched to the perfect film's by the least movement, which also names any vacant site, and a distance from the defect is from the nearest of that site and its H. r²SCAN and LAK are meta-GGAs, and HSE06 is a screened hybrid. A quadrupole coupling, as NMR sees it, is C_Q = eQV_zz/h, where V_zz is the largest principal value in size of the electric field gradient at the nucleus, with the atoms at rest and no spin. η is that tensor's asymmetry, from 0 to 1, and near 1 the sign of C_Q means little. Q is 2.85783 for ²H, −25.58 for ¹⁷O, 772 for ¹¹⁵In, 107 for ⁷¹Ga and 122 for ⁶⁷Zn, in mb (Pyykkö, Mol. Phys. 116, 1328, 2018), the last good to 8%. The cores are frozen, so their polarisation is left out. The atoms described are any H, any hydroxyl's O, the nearest metal to any H on metal and, where electrons are trapped, the nearby metal or pair of metals whose spheres gain most s electrons in r²SCAN. Beside an H, those must also match the metals that hold the electrons in our DFT code. If that leaves no O or no metal, the most changed one is added, which is that within 4 Å whose 1s level the defect moves most, up or down. In, Ga and Zn count as bonded to O within 2.65, 2.35 and 2.5 Å, and to H within 2.45, 2.2 and 2.25, and H to O within 1.3.", "film's_making": "The film is modelled by 8 cubic, periodic and stoichiometric cells of 168 atoms, with no surface and no hydrogen of their own. A learned potential cooled each from a melt, at 10 K/ps from 1,900 to 700 K, at no pressure. r²SCAN relaxed the cells to zero pressure, though a cube keeps a shear stress of about 1 GPa, and aged them: it put a vacancy (neutral, and +2) or a proton at each O, or a hydride beside each metal atom, relaxed, undid that and relaxed again, and kept any form that was over 0.04 eV lower with no O–O or metal–metal bond. A wider search can still find lower ones. A sputtered or ALD film isn't made so, and its structure may differ.", "known_errors": "Against PySCF's r²SCAN with all electrons in 11 small molecules, the gradients at In, Ga and Zn were on average 10 to 12% too small with the usual potentials, and 2 to 4% with semicore ones, which free the next s and p shells. With either they were about 4% too small at O, and 3% too large at H. In four cells of amorphous InGaZnO₄, semicore potentials raised In's by 10%, Ga's by 9% and Zn's by 4%. No value here is corrected for that. In five defects' cells with the usual potentials, a cutoff of 600 eV or four k-points moved an element's in r²SCAN by under 1% on average. No larger cell was tried, and no second code has repeated a film.", "lab_check": "Against seven measured couplings of Zn, Ga and O in crystalline oxides and hydroxides, r²SCAN's median miss was 20%, which misses our bar of 15%, LAK's 20% and HSE06's 18%. r²SCAN's were 20 to 26% too small at three Ga, 43% at the one Zn, and up to 17% too large at three O. With semicore potentials, which we tried afterwards, its median miss was 18%. We found none at In or H, or in a film.", "series": "Quadrupole couplings: oxygen vacancies in amorphous In–Ga–Zn oxide (In:Ga:Zn = 3:1:1)", "cell": {"name": "cell 3, site 136", "atoms_with_no_defect": "In42 Ga14 Zn14 O98", "side_Å": 13.0, "film's_density_g/cm³": 6.27}, "charge": "0", "metals_about_the_vacant_site_in_the_perfect_film": "In3Ga", "atoms_within_4_Å_of_the_defect_or_described_below,_by_their_numbers_in_this_cell,_xyz_in_Å": "the vacant site: 0.00 0.00 0.00; Ga 50: 0.51 -0.54 1.43; In 10: 1.50 0.24 -0.92; In 37: -0.64 -1.93 -1.26; In 39: -0.69 2.60 0.33; O 74: -1.12 -0.65 2.45; O 129: 1.34 2.45 -0.11; O 78: 1.22 0.94 2.39; O 73: -1.56 -0.25 -2.38; O 140: 1.50 -1.77 -1.74; O 86: -2.42 1.42 0.77; O 135: -2.46 -1.98 -0.08; O 159: 1.29 1.28 -2.65; O 124: 3.20 0.32 0.24; O 148: -1.36 2.48 -1.65; O 127: 1.15 -2.07 2.31; In 21: -3.03 -0.54 1.38; In 12: -2.94 1.17 -1.49; O 90: -0.34 -3.53 0.03; Zn 61: 2.72 2.04 1.28; Zn 56: -0.48 0.96 3.63; In 25: -0.46 1.03 -3.70", "nuclei": [{"nucleus": "¹⁷O of atom 124", "is": "the most changed O within 4 Å", "neighbours_(and_how_many_O_each_metal_has)": "Ga at 1.80 Å (4 O), In at 2.06 Å (4 O), Zn at 2.06 Å (5 O)", "from_the_defect_Å": 3.22, "in_the_perfect_film": "Ga at 1.83 Å (4 O), Ga at 2.06 Å (5 O), In at 2.07 Å (5 O)", "moved_from_there_Å": 0.9, "in_the_perfect_film_in_r²SCAN": {"C_Q_MHz": 4.72, "η": 0.33}, "C_Q_MHz": {"r²SCAN": 4.97, "LAK": 4.62, "HSE06": 5.19}, "η": {"r²SCAN": 0.64, "LAK": 0.64, "HSE06": 0.66}}, {"nucleus": "⁷¹Ga of atom 50", "is": "a metal with a share of the trapped electrons", "neighbours": "O at 1.87, 1.91 and 1.92 Å; nearest metal In at 2.66 Å", "from_the_defect_Å": 1.61, "in_the_perfect_film": "O at 1.85, 1.87, 1.89, 2.05 and 2.06 Å; nearest metal Zn at 2.90 Å", "moved_from_there_Å": 0.37, "s_electrons_gained_in_r²SCAN": 0.12, "in_the_perfect_film_in_r²SCAN": {"C_Q_MHz": 16.3, "η": 0.86}, "C_Q_MHz": {"r²SCAN": -16.9, "LAK": -18.6, "HSE06": -17.4}, "η": {"r²SCAN": 0.72, "LAK": 0.67, "HSE06": 0.74}}, {"nucleus": "¹¹⁵In of atom 10", "is": "a metal with a share of the trapped electrons", "neighbours": "O at 2.04, 2.06, 2.17 and 2.36 Å; nearest metal Ga at 2.66 Å", "from_the_defect_Å": 1.77, "in_the_perfect_film": "O at 2.02, 2.07, 2.14, 2.18 and 2.30 Å; nearest metal Ga at 3.02 Å", "moved_from_there_Å": 0.42, "s_electrons_gained_in_r²SCAN": 0.06, "in_the_perfect_film_in_r²SCAN": {"C_Q_MHz": -348, "η": 0.97}, "C_Q_MHz": {"r²SCAN": -226, "LAK": -225, "HSE06": -233}, "η": {"r²SCAN": 0.6, "LAK": 0.61, "HSE06": 0.63}}], "other_atoms_within_4_Å": {"columns": "the atom (and its neighbours), its distance from the defect in Å, C_Q in MHz in the perfect film in r²SCAN, the same here in r²SCAN, LAK and HSE06, and η here in r²SCAN", "rows": ["In 37 (5 O, was 6 O) 2.39 -85 -131 -129 -138 0.60", "In 39 (4 O, was 5 O) 2.71 128 258 256 272 0.13", "O 74 (In2GaZn) 2.77 1.90 1.28 1.17 1.44 0.46", "O 129 (In3Zn) 2.79 2.48 -3.76 -3.64 -3.94 0.73", "O 78 (InGaZn2) 2.85 -1.95 -2.43 -2.29 -2.54 0.10", "O 73 (In3Zn) 2.85 2.18 2.09 1.99 2.24 0.42", "O 140 (In2Ga) 2.90 5.96 5.69 5.21 5.96 0.79", "O 86 (In4) 2.91 2.89 3.89 3.67 4.05 0.66", "O 135 (In4) 3.16 1.91 1.64 1.51 1.74 0.47", "O 159 (In3, was In4) 3.22 3.82 4.28 3.92 4.52 0.31", "O 148 (In2Zn, was In3Zn) 3.28 2.75 3.25 2.90 3.47 0.54", "O 127 (InGa2) 3.30 4.92 5.57 5.20 5.78 0.33", "In 21 (6 O, was 5 O) 3.37 185 202 200 214 0.63", "In 12 (6 O) 3.50 -211 -249 -248 -263 0.23", "O 90 (In3) 3.54 5.03 4.52 4.10 4.78 0.32", "Zn 61 (5 O, was 4 O) 3.63 35.4 25.5 26.2 25.6 0.71", "Zn 56 (4 O) 3.79 -31.1 -30.9 -31.1 -32.3 0.47", "In 25 (5 O, was 6 O) 3.86 224 257 255 268 0.64"]}, "run_times": ["r²SCAN ground state, with core levels and field gradients, in VASP, 2 runs (167 to 168 atoms): 521 to 531 s each on 16 vCPUs (AMD EPYC, Intel Xeon).", "LAK ground state, with core levels and field gradients, in VASP (167 atoms): 1,182 s on 16 vCPUs (AMD EPYC).", "HSE06 ground state, with core levels and field gradients, in VASP (167 atoms): 3,757 s on 16 vCPUs (AMD EPYC)."]}